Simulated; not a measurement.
{"formula": "Nd2TiO5", "space_group": "Pnma", "property": "effective masses", "method": {"name": "r²SCAN without spin–orbit coupling or phonons, as the bare bands' conductivity masses, averaged over each edge's carriers at 300 K", "program": "Our DFT code and BoltzTraP2 26.3.1", "known_error": "We have no test with 4f electrons in the core, and in our tests against HSE06 with spin–orbit coupling, r²SCAN's mean masses were 8% off for the electrons of 12 semiconductors and 13% off for the holes of nine, which were mostly too light."}, "notes": ["A carrier's mass is the harmonic mean over directions.", "The distance to the next band is the least at one k-point, among the states within 0.1 eV of the edge.", "Real 4f levels, which are left out, can lie within the gap, and then take the place of a band edge.", "Values are capped at 50 mₑ. A heavier mass is only rough, and the interpolation's noise can make it far too light.", "Coordinates of k are in the reciprocal axes of the conventional cell.", "The remaining notes are on the crystal's structure and ground state.", "Nd is calculated as trivalent, with its 4f electrons held in the core, so their moment and levels are left out. Its PAW file is pslibrary's, regenerated with an added f projector that was set by agreement with VASP.", "The gap in r²SCAN is usually too narrow, but the 4f levels that are left out, above all Pr's and Tb's, can really lie inside a wide gap, and make the real one narrower still."], "structure": {"cell": {"a": 10.756, "b": 3.841, "c": 11.484}, "sites": [["Nd", "4c", 0.1056, 0.25, 0.2198], ["Nd", "4c", 0.1379, 0.25, 0.556], ["Ti", "4c", 0.1828, 0.25, 0.8757], ["O", "4c", 0.0223, 0.25, 0.841], ["O", "4c", 0.223, 0.25, 0.0355], ["O", "4c", 0.2644, 0.25, 0.3784], ["O", "4c", 0.2667, 0.25, 0.7299], ["O", "4c", 0.4913, 0.25, 0.1039]], "relaxed_in": "r²SCAN", "starting_structure": "a measured one from the Crystallography Open Database"}, "values": {"electron_mass_mₑ": 2.7, "electron_masses_by_direction_mₑ": {"along b": 1.7, "along c": 2.0, "along a": "over 50"}, "electron_density_of_states_mass_mₑ": 4.9, "effective_density_of_conduction_states_at_300_K_per_cm3": 2.7e+20, "conduction_bottom_at": "Γ", "distance_to_the_next_conduction_band_eV": 0.0, "hole_mass_mₑ": 2.7, "hole_masses_by_direction_mₑ": {"along b": 1.8, "along c": 1.9, "along a": "over 50"}, "hole_density_of_states_mass_mₑ": 8.0, "effective_density_of_valence_states_at_300_K_per_cm3": 5.7e+20, "valence_top_at": "near k = (0.5, 0.35, 0)", "distance_to_the_next_valence_band_eV": 0.0}, "ground_state": {"method": "r²SCAN", "program": "our DFT code", "energy_above_hull_meV_per_atom": 0, "magnetic_order_without_4f_moments": "none"}, "notes_on_the_results": {"notes": ["Electrons, whose edge lies at Γ: 1.67 mₑ along b, 2.02 along c and 200 along a, with a harmonic mean of 2.73. Their density-of-states mass, with all bands and valleys, is 4.86 mₑ. At the edge's own wavevector, the next band lies 0.02 eV higher. Among the states within 0.1 eV of the edge, that vertical distance falls to zero.", "Holes, whose edge lies at a point near k = (0.5, 0.35, 0): 1.77 mₑ along b, 1.85 along c and 68 along a, with a harmonic mean of 2.68. Their density-of-states mass, with all bands and valleys, is 7.98 mₑ. Two bands meet at the edge."]}, "run_times": {"this_property": ["Our DFT code, r²SCAN single point with band energies, 6 runs (32 atoms, 20 k-points): from 15 s (bands at 30 k-points) to 56 s (bands at 320 k-points) on 16 vCPUs (AMD EPYC), summing to 3.8 min.", "Our DFT code, r²SCAN single point with band energies (32 atoms, 20 k-points, bands at 2 k-points): 22 s on 4 vCPUs (AMD EPYC).", "BoltzTraP2, band interpolation and Boltzmann transport (32 atoms, 16 bands, 502 irreducible k-points): 12 s on 4 vCPUs (Intel Xeon).", "Together these used 63 vCPU-minutes."]}}